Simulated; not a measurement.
{"formula": "La2Rh3IrP4", "space_group": "P-4m2", "property": "Bader charges", "method": {"name": "r²SCAN, with Bader's analysis of the density", "program": "our DFT code", "known_error": "In our tests on over 100 crystals, our DFT code's and VASP's mean charges of an element differed by 0.01 e in the median, and by about 0.3 e at most, in perchlorates, where our DFT code's match a calculation with all the electrons."}, "notes": ["Sites are numbered by element in the order of the structure's list, and are given only where an element's atoms differ by 0.05 e or more.", "A Bader charge is not an oxidation state: in a salt it's usually smaller, and in an alloy it also counts how the atoms share the space.", "Our own script averages the atoms' charges, and gives any maximum of the density on a bond between two like atoms of a non-metal or metalloid to those atoms.", "Electrons between the atoms, as in an electride, count as an atom's unless the density has a maximum there.", "The values leave out spin–orbit coupling."], "values": {"mean_charges_e": {"La": 1.58, "Rh": -0.37, "Ir": -0.53, "P": -0.38}, "charges_of_unlike_sites_e": {"Rh1": -0.23, "Rh2": -0.44, "P1": -0.32, "P2": -0.32, "P3": -0.44}, "mean_basin_volumes_Å3": {"La": 19.3, "Rh": 16.5, "Ir": 19.3, "P": 15.4}}, "structure": {"cell": {"a": 4.185, "c": 9.661}, "sites": [["La", "2g", 0, 0.5, 0.2586], ["Rh", "1a", 0, 0, 0], ["Rh", "2g", 0, 0.5, 0.6103], ["Ir", "1b", 0.5, 0.5, 0], ["P", "1c", 0.5, 0.5, 0.5], ["P", "1d", 0, 0, 0.5], ["P", "2g", 0, 0.5, 0.8627]], "relaxed_in": "r²SCAN", "starting_structure": "a calculated one from the Alexandria database"}, "ground_state": {"method": "r²SCAN", "program": "our DFT code", "energy_above_hull_meV_per_atom": 25, "magnetic_order": "none"}, "run_times": {"this_property": ["Our DFT code, r²SCAN single point with Bader charges (10 atoms, 576 k-points): 42 s on 4 vCPUs (AMD EPYC)."]}}